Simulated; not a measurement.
{"formula": "V2CrPt9", "space_group": "P4/mmm", "property": "magnetic ground state among collinear orders", "method": {"name": "r²SCAN", "program": "dft", "known_error": "On metals of V to Ni other than oxides and halides in our tests, it told rightly whether a magnet has a net moment or is an antiferromagnet in 82 of 96, made strong magnets' net moments 14% too large on average, and gave moments to 13 of 22 that have no magnetic order. Its competing phases and elements may have used any of our builds. Put on one zero, their energies agreed within 0.13 meV per atom in nine of ten, but about one magnetic run in fifty ended in another state."}, "notes": ["The moments are spins alone, and a site's is that within a sphere whose radius is about 0.4 of its atom's shortest bond.", "A label such as Pt1 counts that element's sites, in the structure's order.", "The values with spin–orbit coupling rest on a further run, with no atom moved and the spins started along c. All the others leave it out.", "The polarisation is averaged over about 0.1 eV.", "Moments that are too large can reverse the polarisation's sign, as they do in iron.", "In our tests r²SCAN made most magnetic metals' net moments too large, a few by over half. A weak moment can be several times too large, and even a large one may not be real."], "caution": "Some of these results are doubtful; see the notes after them.", "structure": {"cell": {"a": 3.891, "c": 11.72}, "sites": [["V", "2g", 0, 0, 0.3296], ["Cr", "1a", 0, 0, 0], ["Pt", "1c", 0.5, 0.5, 0], ["Pt", "2e", 0, 0.5, 0.5], ["Pt", "2h", 0.5, 0.5, 0.3349], ["Pt", "4i", 0, 0.5, 0.1699]], "relaxed_in": "r²SCAN", "starting_structure": "a calculated one from the Alexandria database"}, "values": {"magnetic_order": "ferromagnetic", "kind_of_order_is_decided_in_this_method": false, "net_moment_μB_per_formula_unit": 5.49, "magnetisation_T": 0.36, "site_moments_μB": {"V": 1.5, "Cr": 3.29, "Pt1": -0.12, "Pt2": -0.12, "Pt3": -0.16, "Pt4": -0.11}, "spin_polarisation_at_fermi_level_percent": 51, "with_spin_orbit": {"sizes_of_spin_moments_μB": {"V": 1.51, "Cr": 3.29, "Pt": 0.13}, "net_spin_moment_μB_per_formula_unit": 5.48}, "without_it_on_the_same_k_points": {"sizes_of_spin_moments_μB": {"V": 1.5, "Cr": 3.29, "Pt": 0.15}, "net_spin_moment_μB_per_formula_unit": 5.3}, "list_of_orders": [{"order": "parallel spins", "energy_meV_per_magnetic_atom": 0}, {"order": "spins opposed in none of the Cr–V pairs at 3.86 Å, none of the V–V pairs at 3.89 Å and all at 3.99 Å", "energy_meV_per_magnetic_atom": 6.8}, {"order": "spins opposed in half of the Cr–V pairs at 3.86 Å, none of the V–V pairs at 3.89 Å and half at 3.99 Å", "energy_meV_per_magnetic_atom": 35}, {"order": "spins opposed in all of the Cr–V pairs at 3.86 Å, all of the V–V pairs at 3.89 Å and all at 3.99 Å", "energy_meV_per_magnetic_atom": 38}, {"order": "Cr opposed to V (spins opposed in all of the Cr–V pairs at 3.86 Å, none of the V–V pairs at 3.89 Å and none at 3.99 Å)", "energy_meV_per_magnetic_atom": 80}]}, "ground_state": {"method": "r²SCAN", "program": "dft", "energy_above_hull_meV_per_atom": 0}, "notes_on_the_results": {"notes": ["By their coarse meshes of k-points, the list's energies can be several meV off.", "The magnetic order is undecided, since the lowest states are too close to rank with confidence. One of them has opposed spins and no net moment, and the values are for another.", "This is the lowest state found from 13 collinear starts. The list's distances and energies, per V or Cr atom, are from rougher runs with fewer k-points, on the structure relaxed from parallel spins. With the two compared states relaxed and with the full k-points, the best other state lies 3.2 meV per V or Cr atom higher. The list leaves out further states, from +45 up."]}}